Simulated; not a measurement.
{"formula": "Ag2AlBSe4", "space_group": "I-4", "property": "point defect", "of": {"defect": "F on Se's site"}, "method": {"name": "r²SCAN supercell at one k-point, searched from several starting structures in PBEsol, corrected for its size, and set against HSE06's band edges", "program": "VASP 6.6.1, with our DFT code for the band edges and the permittivity, and pydefect 0.10.1 for the correction"}, "notes": ["Charges from +1 to −3 were calculated, in a supercell of 48 atoms whose images lie 10.6 Å apart. There, at one mean-value k-point, away from Γ, VASP relaxed 20 defect structures with PBEsol, and then, with r²SCAN, the best at each charge that the defect held. A relaxation stops, often at its first step in the second functional, once it is predicted to gain under 4 meV more in the first or 8 meV in the second, and that gain is counted. One that runs out of steps may have up to 50 meV left. The size correction (after Kumagai and Oba) uses a static permittivity of 8.7 to 9.8 by axis.", "Only the nearest neighbours are listed, so longer bonds may be left out.", "The remaining notes are on the crystal's structure and ground state.", "r²SCAN puts Cu's and Ag's filled d levels too high, so such a compound's gap is typically 0.6 to 1.1 eV too narrow, and can close."], "caution": "Some of these results are doubtful; see the notes after them.", "structure": {"cell": {"a": 5.87, "c": 10.145}, "sites": [["Ag", "2a", 0, 0, 0], ["Ag", "2c", 0, 0.5, 0.25], ["Al", "2b", 0, 0, 0.5], ["B", "2d", 0, 0.5, 0.75], ["Se", "8g", 0.191, 0.2773, 0.635]], "relaxed_in": "r²SCAN", "starting_structure": "a calculated one from the Alexandria database"}, "values": {"stable_charges": null, "transition_levels": null, "formation_energy_with_fermi_level_at_valence_band_top_eV": null, "formation_energy_with_fermi_level_in_mid_gap_eV": null}, "ground_state": {"method": "r²SCAN", "program": "our DFT code", "energy_above_hull_meV_per_atom": 37, "magnetic_order": "none"}, "notes_on_the_results": {"notes": ["The band edges are HSE06's, by our DFT code, 2.4 eV apart. Aligned by the mean electrostatic potential, HSE06's valence-band top lies 0.41 eV below r²SCAN's, and its conduction-band bottom 0.17 eV above r²SCAN's, whose gap is 1.78 eV with the supercell's settings. Unless it is said below, a deep level stays put while those edges move, so its depth changes by that edge's shift.", "The defect's levels aren't settled, since at a charge of −3 the whole cell rearranged. Started from the same rearrangement, the perfect supercell gains nothing that matters in PBEsol, so the rearrangement is the defect's own, and reaches too far for this cell.", "The study goes on without counting those runs of the defect, so none of the numbers below is settled. As the Fermi level rises through the gap, the defect's charge goes from +1 to −1. (+1/−1) lies 1.55 eV above the valence-band top and 0.81 eV below the conduction-band bottom. It takes more than one electron at once (negative U), and there the charge 0 lies 0.10 eV higher. A missing state could only deepen the donor level.", "At a charge of +1, it has 1 Al at 1.68 Å, where Se had 1 B at 2.08 Å, 1 Al at 2.40 Å and 2 Ag at 2.62 to 2.70 Å (of which 2 Ag are now 3.21 to 3.25 Å away and 1 B is now 3.25 Å away), and lies 0.8 Å off the site. At a charge of −1, it has 1 B at 1.37 Å and 2 Ag at 2.63 to 2.82 Å, where Se had 1 B at 2.08 Å, 1 Al at 2.40 Å and 2 Ag at 2.62 to 2.70 Å (of which 1 Al is now 3.14 Å away), and lies 1.0 Å off the site, and one Ag atom has moved 1.3 Å off its site.", "Formation energy, not settled: 1.97 eV with the Fermi level in mid-gap (0.79 eV at the valence-band top and 1.53 eV at the conduction-band bottom), under the conditions of growth that favour the defect most, with chemical potentials, counted from the elements at 0 K, of −4.30 eV for F and −0.11 eV for Se, in equilibrium with solid BSe from our own calculations, solid BSe₂ from the Materials Project, solid Ag₉AlSe₆ from the Materials Project, solid AgAlSe₂ from the Materials Project and solid AlF₃ from the Materials Project. These energies put the crystal 37 meV per atom above its competing phases of other formulas, so it is taken as level with them, which narrows the chemical potentials' range or fixes them.", "At a charge of −1 the defect can capture a hole from the valence-band top, which frees 1.45 eV. Its luminescence isn't settled, since its levels aren't, so these numbers are only for information. The atoms then rearrange, by 28.3 amu^½ Å in mass-weighted distance, and give 0.70 eV to phonons, so the emission peaks at 0.74 eV. Of that relaxation, 0.06 eV is the correction for the cell's size, mostly for the ions' polarisation beyond it. The motion and its forces are only those within the cell. An atom moves by 1.5 Å or more, so that distance is too long if a like site lies nearer. By the forces that set off that motion, the phonons' mean energy is 19 meV, and so the Huang–Rhys factor is 36. That makes the band 0.27 eV wide at half its height in the cold, and 0.46 eV at 300 K. The two states' parabolas cross 0.20 eV up, which is the classical barrier to capture without light. Any error in HSE06's gap passes into these energies. This capture is at the level (0/−1), 1.45 eV above the valence-band top and 0.92 eV below the conduction-band bottom. That isn't among the levels above, since the state at a charge of 0 misses being stable by 0.10 eV where it comes nearest. In that state, with one unpaired electron and 58% of the atoms' spin on one B and one Ag, it has 1 Al at 1.70 Å and 1 Ag at 2.70 Å, where Se had 1 B at 2.08 Å, 1 Al at 2.40 Å and 2 Ag at 2.62 to 2.70 Å (of which 1 Ag is now 3.38 Å away and 1 B is now 3.65 Å away), and lies 0.9 Å off the site, and one Se atom has moved 1.1 Å towards the defect's site.", "At a charge of −3 at least one starting structure didn't settle, or rearranged the whole cell, and is left out.", "These further numbers aren't settled. Another state at a charge of −3 isn't counted, since the whole cell rearranged. If it is counted, then by r²SCAN's own states, at +1, 0, −1, −2 and −3, the uncounted state at a charge of −3 misses being stable by 0.57 eV. At a charge of 0 the search for a trapped electron found one that is bound by 0.81 eV, but only 25% of it lies on its leading atom. The distortion that traps the electron costs 0.76 eV, so that its light would peak at 0.80 eV."], "on_the_method": {"known_error": "Twenty donors' levels were 0.15 eV from measured ones on average, but the seven deeper than 0.1 eV were 0.4 off and the worst 1.4; formation energies were 0.5 eV off for Schottky and Frenkel pairs, nearly all in halides, and a like calculation of neutral oxygen vacancies was 0.8 eV off."}}, "run_times": {"this_property": ["Our DFT code, r²SCAN single point (8 atoms, 4×4×4 k-mesh): 5 s on 4 vCPUs (AMD EPYC 9R45).", "Our DFT code, HSE06 single point with band energies (8 atoms, 4×4×4 k-mesh, bands at 1 k-point): 47 s on 16 vCPUs (AMD EPYC).", "Our DFT code, r²SCAN single point with band energies (8 atoms, 5×5×5 k-mesh, bands at 4 k-points): 10 s on 4 vCPUs (AMD EPYC).", "Our DFT code, r²SCAN DFPT Γ-point phonons, permittivity and Born charges with their ground state (8 atoms, 5×5×5 k-mesh, further k-points of its own for the field's response): 48 s on 16 vCPUs (AMD EPYC).", "pydefect, finite-size charge corrections, 30 runs: 2 to 3 s each on 4 vCPUs (AMD EPYC), summing to 72 s.", "Its runs, timed or not, include those on the perfect crystal, and any on an element, but not those behind its hull of competing phases."]}}